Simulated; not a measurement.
{"formula": "LiAg2IrCl8", "space_group": "P2/m", "property": "altermagnetism and spin splitting", "method": {"name": "r²SCAN+rVV10", "program": "dft", "known_error": "Its classing of a given order agreed with a second analysis for all 137 antiferromagnets in our tests, so it is as sure as the calculated order and structure."}, "notes": ["These values belong to the calculated collinear order, which may well not be the real one, and another order would have others.", "The values leave out spin–orbit coupling.", "The remaining notes are on the crystal's structure and ground state.", "Without a U, r²SCAN+rVV10 can turn an insulating oxide or halide with moments into a metal.", "r²SCAN+rVV10 can give a metal moments that are too large, or that the real one lacks, and can choose the wrong order."], "caution": "The crystal's structure or ground state is in some doubt; see the notes after the results.", "structure": {"cell": {"a": 5.994, "b": 7.283, "c": 6.63, "beta": 113.98}, "sites": [["Li", "1a", 0, 0, 0], ["Ag", "2k", 0, 0.2373, 0.5], ["Ir", "1b", 0, 0.5, 0], ["Cl", "2m", 0.2448, 0, 0.7695], ["Cl", "2n", 0.2154, 0.5, 0.7787], ["Cl", "4o", 0.2574, 0.2721, 0.2236]], "relaxed_in": "r²SCAN+rVV10", "starting_structure": "a calculated one from the Alexandria database"}, "values": {"is_altermagnet": false, "largest_spin_moment_within_a_sphere_μB": 0.27}, "ground_state": {"method": "r²SCAN+rVV10", "program": "dft", "energy_above_hull_meV_per_atom": 11, "magnetic_order": "antiferromagnetic", "kind_of_order_is_decided_in_this_method": false}, "notes_on_the_results": {"notes": ["In the calculated order, spins are parallel out to 3.83 Å, and opposed in all of the Ag–Ir pairs at 5.87 Å and in all of the Ag–Ag pairs at 5.99 Å. The real crystal's pattern can be another.", "It isn't an altermagnet, since a translation takes one spin's atoms to the other's, which makes the two spins' bands the same at every k-point. None of the orders that were searched is one.", "The remaining notes are on the crystal's structure and ground state.", "The magnetic order is undecided, since the lowest states are too close to rank with confidence.", "Spin–orbit coupling takes the ground state's largest spin moment from 0.27 to 0.17 μB."]}}